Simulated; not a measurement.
{"material": "amorphous Mg₂Ta₂O₇ on SiGe", "family": "amorphous insulators on silicon, germanium and other cubic channels", "design": {"channel": "SiGe", "host": "Mg", "guest": "Ta", "share": 0.5, "nitrogen": 0}, "what": "one periodic stack of amorphous Mg₂Ta₂O₇ and SiGe(001), with two interfaces", "formula": "Mg22Ta22Ge44O93Si44", "method": "A stack is periodic, with two abrupt interfaces on SiGe(001), and has no native oxide, interlayer, hydrogen or fixed charge. The insulator has just enough extra anions to take the electrons of the faces' cut bonds. The channel is an unstrained, ordered cell of eight atoms, and not a random alloy. The insulator was melted and quenched between the faces by the learned potential PET-MAD, with every mass set to 25 u, under restraints that keep the channel whole, its back bonds free of anions, the anions apart and the film unpolarised. Then r²SCAN relaxed it for up to about eight steps at one k-point, with the channel's inner planes held, and lined up the two sides by the potentials at their atoms. The insulator's edges are medians over 6 cells of the glass alone, which PET-MAD quenched and r²SCAN relaxed. They are from PBE0 with 1/ε∞ of exact exchange, in one snapshot of PET-MAD's zero-point and 300 K vibrations. The channel's edges are HSE06's at r²SCAN's lattice, with the valence edge raised as spin–orbit coupling raises r²SCAN's. The code is our DFT code, but for the channel's lattice and spin–orbit shift and the glass's ε∞, which are VASP's.", "check_against_measurements": {"summary": "This method failed its check, against internal photoemission from one group on 12 channels and photoemission from seven groups on silicon. Between channels, a change in the insulator's conduction edge over the channel's valence edge was 0.68 eV off (root mean square), where 0.5 was allowed and predicting no change gives 0.70. A change of insulator was 0.69 eV off for electrons, against 0.64, and 0.87 for holes, against 0.92. Without silica, both were about twice as far off as predicting no change. Against internal photoemission, the conduction edges of insulators other than silica lay 0.5 eV too low on silicon, on average, and 0.5 eV too high on germanium. Barriers for holes were 0.7 eV too high on average, and Al₂O₃'s and HfO₂'s on silicon 0.9 to 2.3 eV too high. Nine of the alloy channels weren't compared, SiGe among them. The channel's gap, which the barrier for electrons subtracts, is unchecked, as are the density, the permittivity and the bonds.", "properties": {}}, "caveats": ["The potential feels no long-range field, and it sets where the ions near the interface end up, and so the interface's dipole. Melting eight pairs again in r²SCAN moved their mean barriers by up to 0.7 eV, and the standard errors leave that out.", "A stack has a gap if r²SCAN gives it over 0.3 eV at its one k-point. The others are averaged in, and the mean is unsound if they are the majority.", "By our own rule, a cell is partly crystallised if its cations' strongest Bragg peak is over half a perfect crystal's. Glassy ones have 0.15 to 0.4 of it, and some lie between.", "The hybrid's gaps of these glasses can miss those of real films by about 2 eV either way. Silica's is 9.9 eV against a measured 8.9 (Afanas'ev and Stesmans, 2000)."], "this_stack": {"electron_barrier_ev": 2.348, "hole_barrier_ev": 3.065, "r2scan_gap_at_one_k_point_ev": 0.627}, "mean_of_all_stacks": {"electron_barrier_ev": 1.897, "hole_barrier_ev": 3.516, "percent_with_a_gap": 100.0}, "partly_crystallised": false, "strongest_bragg_peak_of_the_cations": 0.208, "mean_atom_of_the_channel_faces": {"bonds_to_insulator_anions": 1.938, "bonds_to_insulator_cations": 0.0, "bonds_along_the_face": 0.0, "share_with_under_four_bonds": 0.062}, "largest_force_left_ev_angstrom": 0.107, "quench_ps": 14.1, "structure_from_learned_potential": {"lattice_angstrom": [[11.106, 0.0, 0.0], [0.0, 11.106, 0.0], [0.0, 0.0, 31.602]], "sites_fractional": [["Si", 0.024, 0.0297, 0.4475], ["Ge", 0.2346, 0.2431, 0.4363], ["Si", 0.9732, 0.4624, 0.4384], ["Ge", 0.2684, 0.776, 0.4342], ["Si", 0.4851, 0.9765, 0.442], ["Ge", 0.7501, 0.2552, 0.4354], ["Si", 0.5285, 0.5272, 0.4429], ["Ge", 0.7529, 0.7276, 0.4422], ["Si", 0.1161, 0.3726, 0.3922], ["Ge", 0.3846, 0.1214, 0.3973], ["Si", 0.1176, 0.8889, 0.3972], ["Ge", 0.3855, 0.6246, 0.3963], ["Si", 0.6162, 0.3821, 0.395], ["Ge", 0.8821, 0.1169, 0.3969], ["Si", 0.6261, 0.8708, 0.3989], ["Ge", 0.8862, 0.6188, 0.3954], ["Si", 0.999, 0.2455, 0.3503], ["Ge", 0.2477, 0.0051, 0.3521], ["Si", 0.0057, 0.7529, 0.3532], ["Ge", 0.2484, 0.5027, 0.3527], ["Si", 0.5016, 0.2504, 0.3524], ["Ge", 0.7466, 0.9972, 0.3535], ["Si", 0.5066, 0.7502, 0.352], ["Ge", 0.7485, 0.5021, 0.3514], ["Si", 0.1223, 0.125, 0.3075], ["Ge", 0.3778, 0.375, 0.3075], ["Si", 0.1223, 0.625, 0.3075], ["Ge", 0.3778, 0.875, 0.3075], ["Si", 0.6223, 0.125, 0.3075], ["Ge", 0.8778, 0.375, 0.3075], ["Si", 0.6223, 0.625, 0.3075], ["Ge", 0.8778, 0.875, 0.3075], ["Si", 0.0027, 0.0, 0.2636], ["Ge", 0.2472, 0.25, 0.2636], ["Si", 0.0027, 0.5, 0.2636], ["Ge", 0.2472, 0.75, 0.2636], ["Si", 0.5027, 0.0, 0.2636], ["Ge", 0.7472, 0.25, 0.2636], ["Si", 0.5027, 0.5, 0.2636], ["Ge", 0.7472, 0.75, 0.2636], ["Si", 0.1223, 0.375, 0.2196], ["Ge", 0.3778, 0.125, 0.2196], ["Si", 0.1223, 0.875, 0.2196], ["Ge", 0.3778, 0.625, 0.2196], ["Si", 0.6223, 0.375, 0.2196], ["Ge", 0.8778, 0.125, 0.2196], ["Si", 0.6223, 0.875, 0.2196], ["Ge", 0.8778, 0.625, 0.2196], ["Si", 0.0027, 0.25, 0.1757], ["Ge", 0.2472, 0.0, 0.1757], ["Si", 0.0027, 0.75, 0.1757], ["Ge", 0.2472, 0.5, 0.1757], ["Si", 0.5027, 0.25, 0.1757], ["Ge", 0.7472, 0.0, 0.1757], ["Si", 0.5027, 0.75, 0.1757], ["Ge", 0.7472, 0.5, 0.1757], ["Si", 0.1223, 0.125, 0.1318], ["Ge", 0.3778, 0.375, 0.1318], ["Si", 0.1223, 0.625, 0.1318], ["Ge", 0.3778, 0.875, 0.1318], ["Si", 0.6223, 0.125, 0.1318], ["Ge", 0.8778, 0.375, 0.1318], ["Si", 0.6223, 0.625, 0.1318], ["Ge", 0.8778, 0.875, 0.1318], ["Si", 0.0023, 0.0024, 0.0867], ["Ge", 0.2495, 0.2454, 0.0863], ["Si", 0.0037, 0.5029, 0.0874], ["Ge", 0.2441, 0.7486, 0.0878], ["Si", 0.509, 0.9994, 0.0877], ["Ge", 0.7493, 0.2438, 0.0877], ["Si", 0.5057, 0.5004, 0.0895], ["Ge", 0.7512, 0.7476, 0.0847], ["Si", 0.1188, 0.3737, 0.0445], ["Ge", 0.3938, 0.1271, 0.0433], ["Si", 0.1195, 0.8741, 0.0435], ["Ge", 0.3826, 0.6256, 0.0471], ["Si", 0.6256, 0.375, 0.0471], ["Ge", 0.8826, 0.1296, 0.0407], ["Si", 0.6276, 0.881, 0.0411], ["Ge", 0.894, 0.6316, 0.0396], ["Si", 0.9837, 0.2756, 0.9979], ["Ge", 0.2775, 0.977, 0.0057], ["Si", 0.9892, 0.7817, 0.9924], ["Ge", 0.2734, 0.4771, 0.0052], ["Si", 0.4927, 0.2771, 0.0004], ["Ge", 0.771, 0.9907, 0.9909], ["Si", 0.4817, 0.7697, 0.0047], ["Ge", 0.7724, 0.4779, 0.0039], ["O", 0.9012, 0.8394, 0.7337], ["O", 0.933, 0.6758, 0.6383], ["Mg", 0.6593, 0.7762, 0.7695], ["O", 0.4476, 0.5001, 0.6822], ["Ta", 0.1127, 0.3147, 0.6037], ["Mg", 0.0399, 0.1431, 0.745], ["O", 0.7085, 0.88, 0.6396], ["O", 0.1695, 0.5927, 0.8703], ["O", 0.1893, 0.4075, 0.5598], ["O", 0.7915, 0.2899, 0.724], ["Mg", 0.938, 0.6187, 0.5205], ["Ta", 0.5837, 0.6079, 0.6837], ["Mg", 0.5612, 0.0213, 0.5392], ["O", 0.0339, 0.4521, 0.6233], ["O", 0.6955, 0.5117, 0.9557], ["Ta", 0.6066, 0.325, 0.9029], ["O", 0.7048, 0.9716, 0.7501], ["Ta", 0.3049, 0.5211, 0.897], ["Ta", 0.0835, 0.473, 0.7334], ["Mg", 0.7966, 0.964, 0.6945], ["O", 0.265, 0.9324, 0.7788], ["Ta", 0.5838, 0.0216, 0.7861], ["O", 0.5356, 0.6991, 0.964], ["Mg", 0.0942, 0.3447, 0.5126], ["Mg", 0.0536, 0.0503, 0.5519], ["Mg", 0.9329, 0.2796, 0.9104], ["O", 0.8768, 0.3695, 0.9811], ["Ta", 0.5005, 0.2447, 0.5901], ["O", 0.2882, 0.372, 0.8711], ["O", 0.0591, 0.7122, 0.5526], ["O", 0.042, 0.2288, 0.5561], ["O", 0.3702, 0.238, 0.721], ["O", 0.3535, 0.6748, 0.7931], ["Mg", 0.0118, 0.8093, 0.6073], ["O", 0.0218, 0.4942, 0.4853], ["O", 0.3829, 0.8772, 0.454], ["O", 0.4505, 0.1361, 0.7982], ["O", 0.1991, 0.7236, 0.4803], ["Mg", 0.7708, 0.0189, 0.6008], ["O", 0.4076, 0.3922, 0.7962], ["O", 0.5104, 0.7305, 0.6428], ["O", 0.1252, 0.9279, 0.8751], ["O", 0.7518, 0.111, 0.6533], ["Ta", 0.3149, 0.0824, 0.7498], ["O", 0.7545, 0.242, 0.8978], ["O", 0.6354, 0.1601, 0.5735], ["Ta", 0.3572, 0.2646, 0.8273], ["Ta", 0.8078, 0.0554, 0.8769], ["Mg", 0.7955, 0.4533, 0.7443], ["O", 0.9344, 0.0806, 0.7016], ["O", 0.1866, 0.0773, 0.7131], ["O", 0.0002, 0.0276, 0.7906], ["O", 0.5886, 0.7531, 0.7165], ["Ta", 0.2692, 0.9838, 0.8967], ["Mg", 0.3289, 0.437, 0.5233], ["O", 0.6825, 0.7055, 0.8891], ["Ta", 0.2406, 0.7634, 0.7627], ["O", 0.2476, 0.5284, 0.9521], ["Ta", 0.6055, 0.8068, 0.5972], ["O", 0.5656, 0.2479, 0.9568], ["O", 0.2423, 0.9158, 0.5356], ["O", 0.2679, 0.2937, 0.6321], ["Mg", 0.8518, 0.8916, 0.5256], ["O", 0.6693, 0.4769, 0.8746], ["O", 0.5452, 0.8741, 0.8059], ["O", 0.9353, 0.5378, 0.7152], ["O", 0.33, 0.7893, 0.7139], ["O", 0.9302, 0.9492, 0.5793], ["Ta", 0.3095, 0.9694, 0.5924], ["O", 0.3903, 0.8859, 0.8798], ["O", 0.4685, 0.0075, 0.734], ["O", 0.8357, 0.7456, 0.4899], ["O", 0.5013, 0.2813, 0.6474], ["O", 0.2254, 0.1874, 0.7924], ["O", 0.6318, 0.5257, 0.7357], ["O", 0.6363, 0.6201, 0.456], ["O", 0.1648, 0.0508, 0.6037], ["O", 0.6298, 0.6697, 0.5669], ["Mg", 0.4765, 0.8709, 0.6895], ["O", 0.5051, 0.2539, 0.8657], ["O", 0.2505, 0.3253, 0.4829], ["Ta", 0.2231, 0.742, 0.541], ["O", 0.0741, 0.7796, 0.7988], ["O", 0.602, 0.6379, 0.8109], ["O", 0.8813, 0.913, 0.8566], ["O", 0.8552, 0.5067, 0.8091], ["O", 0.0729, 0.8623, 0.6638], ["O", 0.0442, 0.7544, 0.9477], ["O", 0.8543, 0.5339, 0.5653], ["Mg", 0.9881, 0.7255, 0.6951], ["O", 0.8003, 0.7555, 0.8046], ["Ta", 0.5857, 0.5972, 0.9199], ["O", 0.4731, 0.8955, 0.5736], ["Ta", 0.8716, 0.5231, 0.6218], ["O", 0.9724, 0.9908, 0.4929], ["O", 0.359, 0.949, 0.6489], ["O", 0.2446, 0.0242, 0.9539], ["Ta", 0.9375, 0.8687, 0.7901], ["O", 0.6891, 0.0725, 0.8333], ["O", 0.7132, 0.5731, 0.6503], ["Mg", 0.0993, 0.0877, 0.8385], ["O", 0.9517, 0.1392, 0.8713], ["O", 0.6973, 0.9173, 0.5551], ["O", 0.8715, 0.8664, 0.9889], ["O", 0.0035, 0.3973, 0.874], ["O", 0.8205, 0.3625, 0.6391], ["O", 0.1212, 0.1372, 0.4568], ["O", 0.5462, 0.0429, 0.4803], ["Ta", 0.7514, 0.6185, 0.8395], ["Mg", 0.4518, 0.7614, 0.8404], ["Mg", 0.5174, 0.5628, 0.5419], ["Ta", 0.8542, 0.227, 0.6748], ["O", 0.3788, 0.8606, 0.9883], ["O", 0.1086, 0.4992, 0.7925], ["O", 0.3428, 0.621, 0.5429], ["O", 0.1353, 0.6657, 0.7284], ["O", 0.92, 0.6527, 0.8679], ["O", 0.4794, 0.4512, 0.9208], ["O", 0.8655, 0.3663, 0.4468], ["O", 0.2213, 0.4403, 0.6995], ["O", 0.3744, 0.3582, 0.9922], ["O", 0.4712, 0.4843, 0.4863], ["Mg", 0.0773, 0.0436, 0.6619], ["O", 0.2423, 0.795, 0.6013], ["O", 0.4748, 0.3897, 0.5623], ["O", 0.0355, 0.3172, 0.7395], ["O", 0.0187, 0.2186, 0.6453], ["O", 0.0344, 0.2202, 0.9558], ["O", 0.7648, 0.0145, 0.9335], ["O", 0.3937, 0.1218, 0.5725], ["Mg", 0.0019, 0.8024, 0.8908], ["Ta", 0.021, 0.5294, 0.8431], ["Mg", 0.2385, 0.8125, 0.6624], ["O", 0.2684, 0.1284, 0.8676], ["Ta", 0.3585, 0.3505, 0.6789], ["Mg", 0.4888, 0.5392, 0.7774], ["O", 0.4303, 0.6359, 0.8842]]}, "structure_after_r2scan": {"lattice_angstrom": [[11.106, 0.0, 0.0], [0.0, 11.106, 0.0], [0.0, 0.0, 31.602]], "sites_fractional": [["Si", 0.0255, 0.0268, 0.4479], ["Ge", 0.2327, 0.2427, 0.4369], ["Si", 0.9755, 0.4678, 0.4377], ["Ge", 0.2699, 0.7768, 0.4346], ["Si", 0.4863, 0.9767, 0.4411], ["Ge", 0.766, 0.2728, 0.4211], ["Si", 0.5235, 0.5316, 0.4433], ["Ge", 0.7494, 0.7288, 0.4421], ["Si", 0.1176, 0.3725, 0.393], ["Ge", 0.3827, 0.1228, 0.3984], ["Si", 0.1187, 0.8861, 0.3982], ["Ge", 0.3831, 0.6269, 0.3961], ["Si", 0.6058, 0.3849, 0.3948], ["Ge", 0.8849, 0.111, 0.3957], ["Si", 0.6259, 0.8705, 0.3988], ["Ge", 0.8848, 0.6225, 0.3958], ["Si", 0.0007, 0.2475, 0.35], ["Ge", 0.247, 0.0047, 0.3524], ["Si", 0.0055, 0.7533, 0.3527], ["Ge", 0.2485, 0.5019, 0.3523], ["Si", 0.4984, 0.2482, 0.3517], ["Ge", 0.7449, 0.9949, 0.3524], ["Si", 0.5065, 0.7501, 0.3517], ["Ge", 0.7489, 0.5018, 0.3516], ["Si", 0.1223, 0.125, 0.3075], ["Ge", 0.3778, 0.375, 0.3075], ["Si", 0.1223, 0.625, 0.3075], ["Ge", 0.3778, 0.875, 0.3075], ["Si", 0.6223, 0.125, 0.3075], ["Ge", 0.8778, 0.375, 0.3075], ["Si", 0.6223, 0.625, 0.3075], ["Ge", 0.8778, 0.875, 0.3075], ["Si", 0.0027, 0.0, 0.2636], ["Ge", 0.2472, 0.25, 0.2636], ["Si", 0.0027, 0.5, 0.2636], ["Ge", 0.2472, 0.75, 0.2636], ["Si", 0.5027, 0.0, 0.2636], ["Ge", 0.7472, 0.25, 0.2636], ["Si", 0.5027, 0.5, 0.2636], ["Ge", 0.7472, 0.75, 0.2636], ["Si", 0.1223, 0.375, 0.2196], ["Ge", 0.3778, 0.125, 0.2196], ["Si", 0.1223, 0.875, 0.2196], ["Ge", 0.3778, 0.625, 0.2196], ["Si", 0.6223, 0.375, 0.2196], ["Ge", 0.8778, 0.125, 0.2196], ["Si", 0.6223, 0.875, 0.2196], ["Ge", 0.8778, 0.625, 0.2196], ["Si", 0.0027, 0.25, 0.1757], ["Ge", 0.2472, 0.0, 0.1757], ["Si", 0.0027, 0.75, 0.1757], ["Ge", 0.2472, 0.5, 0.1757], ["Si", 0.5027, 0.25, 0.1757], ["Ge", 0.7472, 0.0, 0.1757], ["Si", 0.5027, 0.75, 0.1757], ["Ge", 0.7472, 0.5, 0.1757], ["Si", 0.1223, 0.125, 0.1318], ["Ge", 0.3778, 0.375, 0.1318], ["Si", 0.1223, 0.625, 0.1318], ["Ge", 0.3778, 0.875, 0.1318], ["Si", 0.6223, 0.125, 0.1318], ["Ge", 0.8778, 0.375, 0.1318], ["Si", 0.6223, 0.625, 0.1318], ["Ge", 0.8778, 0.875, 0.1318], ["Si", 0.0016, 0.0016, 0.0866], ["Ge", 0.2482, 0.2464, 0.0866], ["Si", 0.0006, 0.5038, 0.0869], ["Ge", 0.2437, 0.7485, 0.0883], ["Si", 0.5072, 0.0006, 0.0878], ["Ge", 0.7492, 0.2436, 0.088], ["Si", 0.5041, 0.5007, 0.0899], ["Ge", 0.7508, 0.7478, 0.0849], ["Si", 0.1159, 0.3734, 0.0444], ["Ge", 0.3886, 0.1251, 0.043], ["Si", 0.1175, 0.8709, 0.0434], ["Ge", 0.3802, 0.6249, 0.047], ["Si", 0.621, 0.3721, 0.0478], ["Ge", 0.8806, 0.1284, 0.0404], ["Si", 0.626, 0.8806, 0.0417], ["Ge", 0.8853, 0.6283, 0.0377], ["Si", 0.9802, 0.2756, 0.9982], ["Ge", 0.2748, 0.9724, 0.0061], ["Si", 0.9863, 0.7779, 0.9931], ["Ge", 0.269, 0.4774, 0.0057], ["Si", 0.4869, 0.277, 0.0016], ["Ge", 0.7697, 0.9875, 0.9922], ["Si", 0.481, 0.7689, 0.0057], ["Ge", 0.7607, 0.4724, 0.0024], ["O", 0.8969, 0.8409, 0.7342], ["O", 0.9318, 0.6805, 0.6377], ["Mg", 0.6499, 0.7791, 0.7704], ["O", 0.4449, 0.4991, 0.6785], ["Ta", 0.1054, 0.3192, 0.6049], ["Mg", 0.0375, 0.1435, 0.7455], ["O", 0.707, 0.8817, 0.6405], ["O", 0.1667, 0.5881, 0.8683], ["O", 0.1847, 0.4095, 0.5609], ["O", 0.7787, 0.2883, 0.7259], ["Mg", 0.9319, 0.6181, 0.5214], ["Ta", 0.5773, 0.6099, 0.6838], ["Mg", 0.5608, 0.0173, 0.5388], ["O", 0.0347, 0.4569, 0.6278], ["O", 0.68, 0.489, 0.9529], ["Ta", 0.6035, 0.3273, 0.905], ["O", 0.6992, 0.9706, 0.7503], ["Ta", 0.3006, 0.5169, 0.8978], ["Ta", 0.0742, 0.4722, 0.7306], ["Mg", 0.792, 0.9648, 0.695], ["O", 0.2566, 0.9321, 0.7777], ["Ta", 0.5797, 0.0247, 0.7864], ["O", 0.5394, 0.6953, 0.966], ["Mg", 0.0897, 0.35, 0.5135], ["Mg", 0.0379, 0.0628, 0.5535], ["Mg", 0.9287, 0.279, 0.9106], ["O", 0.871, 0.3674, 0.982], ["Ta", 0.4994, 0.2414, 0.5898], ["O", 0.2783, 0.3666, 0.8732], ["O", 0.0521, 0.7184, 0.5507], ["O", 0.0304, 0.2378, 0.5563], ["O", 0.3675, 0.2399, 0.722], ["O", 0.3472, 0.6757, 0.7931], ["Mg", 0.0142, 0.8134, 0.6069], ["O", 0.0188, 0.4977, 0.4854], ["O", 0.3843, 0.8778, 0.4537], ["O", 0.4454, 0.1375, 0.7988], ["O", 0.2035, 0.7176, 0.4803], ["Mg", 0.7656, 0.0225, 0.6016], ["O", 0.4031, 0.3935, 0.7997], ["O", 0.5064, 0.733, 0.6431], ["O", 0.1178, 0.9251, 0.8759], ["O", 0.7488, 0.115, 0.6546], ["Ta", 0.3096, 0.0858, 0.7503], ["O", 0.7492, 0.2423, 0.8988], ["O", 0.6345, 0.1557, 0.5736], ["Ta", 0.3534, 0.2634, 0.8296], ["Ta", 0.8013, 0.0559, 0.878], ["Mg", 0.7855, 0.4545, 0.7438], ["O", 0.9317, 0.0805, 0.7024], ["O", 0.1833, 0.0809, 0.7128], ["O", 0.9945, 0.0275, 0.7911], ["O", 0.5798, 0.7538, 0.7174], ["Ta", 0.2624, 0.9802, 0.8975], ["Mg", 0.3262, 0.4343, 0.5245], ["O", 0.6814, 0.7017, 0.8909], ["Ta", 0.2345, 0.7633, 0.7622], ["O", 0.2395, 0.5273, 0.9522], ["Ta", 0.6066, 0.806, 0.598], ["O", 0.5588, 0.2472, 0.9579], ["O", 0.2587, 0.9051, 0.5343], ["O", 0.2584, 0.293, 0.6336], ["Mg", 0.8523, 0.8894, 0.5265], ["O", 0.6582, 0.4777, 0.8733], ["O", 0.5386, 0.8788, 0.8069], ["O", 0.9257, 0.5398, 0.7133], ["O", 0.3244, 0.7869, 0.7136], ["O", 0.9253, 0.9529, 0.5803], ["Ta", 0.3063, 0.9678, 0.5915], ["O", 0.3831, 0.8828, 0.8804], ["O", 0.4624, 0.009, 0.7346], ["O", 0.8313, 0.7453, 0.4901], ["O", 0.4942, 0.2746, 0.647], ["O", 0.2204, 0.1891, 0.793], ["O", 0.6216, 0.5274, 0.7363], ["O", 0.6358, 0.6186, 0.4555], ["O", 0.1602, 0.0492, 0.6004], ["O", 0.6282, 0.6677, 0.5675], ["Mg", 0.4696, 0.8728, 0.6899], ["O", 0.4998, 0.255, 0.868], ["O", 0.2458, 0.3243, 0.4839], ["Ta", 0.2204, 0.7373, 0.5411], ["O", 0.0667, 0.7781, 0.7988], ["O", 0.5938, 0.6431, 0.8121], ["O", 0.8742, 0.9125, 0.8577], ["O", 0.8441, 0.5067, 0.8086], ["O", 0.0696, 0.8659, 0.6644], ["O", 0.0409, 0.7491, 0.9481], ["O", 0.8556, 0.5298, 0.5674], ["Mg", 0.9834, 0.7296, 0.695], ["O", 0.793, 0.7564, 0.8046], ["Ta", 0.5757, 0.5976, 0.9191], ["O", 0.4746, 0.8973, 0.5761], ["Ta", 0.87, 0.5263, 0.6241], ["O", 0.9692, 0.9925, 0.4932], ["O", 0.3509, 0.9477, 0.6485], ["O", 0.2382, 0.0207, 0.9546], ["Ta", 0.9306, 0.8687, 0.7907], ["O", 0.6856, 0.074, 0.8337], ["O", 0.7111, 0.5785, 0.6517], ["Mg", 0.0925, 0.0842, 0.8395], ["O", 0.9456, 0.1383, 0.8719], ["O", 0.6967, 0.9141, 0.5555], ["O", 0.8707, 0.8652, 0.9875], ["O", 0.9952, 0.3986, 0.8737], ["O", 0.8211, 0.3664, 0.6424], ["O", 0.121, 0.1347, 0.4565], ["O", 0.5495, 0.0409, 0.4798], ["Ta", 0.7455, 0.6182, 0.8394], ["Mg", 0.4442, 0.7624, 0.84], ["Mg", 0.5137, 0.5607, 0.5436], ["Ta", 0.8513, 0.2281, 0.6777], ["O", 0.3779, 0.8575, 0.9878], ["O", 0.0922, 0.4879, 0.7901], ["O", 0.3393, 0.6166, 0.5454], ["O", 0.1275, 0.6644, 0.7282], ["O", 0.9146, 0.6519, 0.867], ["O", 0.4673, 0.4505, 0.9199], ["O", 0.8653, 0.3711, 0.4474], ["O", 0.2213, 0.4422, 0.7011], ["O", 0.37, 0.3589, 0.9926], ["O", 0.4659, 0.4885, 0.4866], ["Mg", 0.0743, 0.0459, 0.6613], ["O", 0.2306, 0.7957, 0.6012], ["O", 0.4736, 0.3866, 0.5619], ["O", 0.022, 0.3151, 0.7313], ["O", 0.0122, 0.2149, 0.6433], ["O", 0.0318, 0.2226, 0.9557], ["O", 0.7597, 0.0154, 0.935], ["O", 0.3905, 0.121, 0.5722], ["Mg", 0.9928, 0.8021, 0.8922], ["Ta", 0.0169, 0.5289, 0.8425], ["Mg", 0.2338, 0.8116, 0.6622], ["O", 0.2637, 0.1243, 0.8679], ["Ta", 0.3551, 0.3499, 0.6787], ["Mg", 0.483, 0.5398, 0.7792], ["O", 0.4256, 0.6374, 0.8849]]}, "definitions": "The barrier for holes is the channel's valence edge less the insulator's, and that for electrons is the insulator's conduction edge less the channel's. By our own rule, the glass's valence edge passes over one filled level for every 20 anions, which in oxides usually puts it 0.2 to 0.7 eV under the highest, and with nitrogen can put it further. Its conduction edge passes over up to as many empty levels that are spread over fewer than ten atoms.", "run_times": ["r²SCAN and HSE06 on the channel's crystal in our DFT code (8 atoms): 40 s on 16 vCPUs (AMD EPYC).", "melt, quench and vibrations of the glass with PET-MAD, 6 runs (110 atoms): 1,496 to 3,610 s each on 4 vCPUs (AMD EPYC).", "r²SCAN relaxation of the glass in our DFT code, 6 runs (110 atoms): 138 to 618 s each on 16 vCPUs (AMD EPYC, Intel Xeon).", "levels of the glass in our DFT code, once with HSE06 and twice with dielectric-dependent PBE0, 6 runs (110 atoms): 251 to 332 s each on 16 vCPUs (AMD EPYC).", "melt and quench of the insulator on the channel with PET-MAD, 10 runs (225 atoms): 567 to 3,404 s each on 16 vCPUs (AMD EPYC, Intel Xeon).", "r²SCAN relaxation of the stack in our DFT code, 10 runs (225 atoms): 135 to 508 s each on 16 vCPUs (AMD EPYC, Intel Xeon)."]}